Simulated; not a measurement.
{"formula": "C23H13NO2", "space_group": "P2_1/m", "property": "band gap", "method": {"name": "HSE06, without phonons or spin–orbit coupling, but for the values that name the coupling", "program": "dft", "known_error": ""}, "notes": ["HSE06's band edges were sought on its k-mesh, at points where the ground state's bands lie at or near their edges, and where its own levels pointed to a narrower gap. So a place that symmetry doesn't fix is usually taken from those bands, and is only rough.", "Coordinates of k are in the reciprocal axes of the conventional cell."], "structure": {"cell": {"a": 9.571, "b": 6.826, "c": 11.675, "beta": 94.75}, "sites": [["C", "2e", -0.0015, 0.25, 0.1234], ["C", "2e", 0.0136, 0.25, 0.5736], ["C", "2e", 0.0644, 0.25, 0.8973], ["C", "2e", 0.0954, 0.25, 0.7756], ["C", "2e", 0.1514, 0.25, 0.5428], ["C", "2e", 0.1419, 0.25, 0.1012], ["C", "2e", 0.1754, 0.25, 0.9874], ["C", "2e", 0.2339, 0.25, 0.7441], ["C", "2e", 0.2603, 0.25, 0.6283], ["C", "2e", 0.2507, 0.25, 0.1997], ["C", "2e", 0.3227, 0.25, 0.9591], ["C", "2e", 0.353, 0.25, 0.8315], ["C", "2e", 0.4564, 0.25, 0.3835], ["C", "2e", 0.7118, 0.25, 0.1575], ["C", "2e", 0.7519, 0.25, 0.0469], ["C", "2e", 0.8131, 0.25, 0.2522], ["C", "2e", 0.8957, 0.25, 0.0274], ["C", "2e", 0.9534, 0.25, 0.2357], ["C", "2e", 0.9862, 0.25, 0.6883], ["C", "4f", 0.3018, 0.0734, 0.2462], ["C", "4f", 0.4043, 0.074, 0.3378], ["H", "2e", 0.0315, 0.25, 0.3082], ["H", "2e", 0.1745, 0.25, 0.4535], ["H", "2e", 0.368, 0.25, 0.6068], ["H", "2e", 0.5388, 0.25, 0.4532], ["H", "2e", 0.6013, 0.25, 0.1712], ["H", "2e", 0.6734, 0.25, 0.9742], ["H", "2e", 0.7788, 0.25, 0.3383], ["H", "2e", 0.8795, 0.25, 0.7118], ["H", "2e", 0.9269, 0.25, 0.5077], ["H", "4f", 0.2646, 0.5631, 0.2074], ["H", "4f", 0.4455, 0.5642, 0.3711], ["O", "2e", 0.4227, 0.25, 0.0299], ["O", "2e", 0.4746, 0.25, 0.8085], ["N", "2e", 0.9309, 0.25, 0.9173]], "relaxed_in": "r²SCAN+rVV10", "starting_structure": "a measured one from the Crystallography Open Database"}, "values": {"band_gap_eV": 2.33, "gap_type": "indirect", "valence_top_at": "zone-boundary point k = (0, 0, 0.5)", "conduction_bottom_at": "near k = (0.03, 0.3, −0.46)", "least_direct_gap_eV": 2.37, "least_direct_gap_at": "near k = (0.24, 0, −0.44)", "band_gap_with_spin_orbit_eV": 2.33}, "ground_state": {"method": "r²SCAN+rVV10", "program": "dft", "energy_above_hull_meV_per_atom": 226, "band_gap_eV": 1.68, "magnetic_order": "none"}, "notes_on_the_results": {"notes": ["At their nearest, the two edges' k-points lie 0.28 Å⁻¹ apart.", "Spin–orbit coupling doesn't change the gap in r²SCAN on this structure, and so is taken not to change HSE06's.", "The remaining notes are on the crystal's structure and ground state.", "Its volume ends 6% smaller than in the measured structure from which it began. The calculation leaves out thermal and zero-point expansion."]}, "run_times": {"this_property": ["HSE06 single point with band energies (78 atoms, 18 k-points, bands at 8 k-points): 86 s on 32 vCPUs (Intel Xeon).", "r²SCAN single point, 2 runs (78 atoms): 9 s (18 k-points) and 18 s (60 k-points) on 16 vCPUs (Intel Xeon).", "r²SCAN single point with band energies, 3 runs (78 atoms, 18 k-points): from 14 s (bands at 15 k-points) to 40 s (bands at 61 k-points) on 16 vCPUs (Intel Xeon), summing to 78 s.", "r²SCAN+SOC single point with band energies (78 atoms, 18 k-points, with a search for the band edges over many further k-points): 48 s on 16 vCPUs (Intel Xeon).", "Together these used 87 vCPU-minutes.", "Of these, the runs added for a study of the band edges with spin–orbit coupling (methods run: r²SCAN, r²SCAN+SOC) used 41 vCPU-minutes.", "A calculation may also rest on runs that weren't added for it."]}}